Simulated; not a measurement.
{"formula": "Li6LaPd2", "space_group": "P4/mmm", "property": "orbital make-up of the electronic states", "method": {"name": "r²SCAN, with Löwdin's projections of the states", "program": "our DFT code", "known_error": "In our tests on 61 crystals, our DFT code and VASP agreed within 0.05 eV on a centre and 1 point on a share nine times in ten, but another choice of orbitals often changes a share by 10 to 60% of itself, and typically moves a centre by 0.1 eV, or by 0.3 for an early metal's d and 0.7 for a metal's p."}, "notes": ["Our DFT code projects the states on free atoms' orbitals, made orthogonal by Löwdin's method, and our own script averages over energy, so counts and shares are approximate.", "A shell's centre is the mean energy of the middle 80% of its filled states, over all its element's atoms, and its marks are the means around their 10% and 90% points. Its count includes its share of the bonds, so a formally empty shell has one too.", "Energies are from the Fermi level, and states are counted down to −12 eV, or −17 for La 5d. A shell may have gaps between its marks, so its centre is a mean and needn't be a level. Weight in a distant band can pull a mark far out, and the centre too.", "Densities of states are of both spins, and are converged to about 5%, except beside narrow peaks and in dips. Those at the Fermi level are averaged over about 0.1 eV, so beside a steep edge they take in its tail.", "The d shell of La is wide enough to take in part of the neighbours' states, so its weight in the filled states and at the Fermi level can be too high.", "The f shell of La is empty in the free atom, so its count is mixed in from other states, and its weight in the filled states and at the Fermi level depends much on the projection."], "caution": "Some of these results are doubtful; see the notes after them.", "values": {"filled_shells": {"La 5d": {"electrons_per_atom": 2.1, "centre_eV": -2.21, "lower_mark_eV": -3.8, "upper_mark_eV": -0.2}, "La 4f": {"electrons_per_atom": 0.2, "centre_eV": -2.4, "lower_mark_eV": -3.5, "upper_mark_eV": -0.4}, "Pd 4d": {"electrons_per_atom": 9.5, "centre_eV": -2.95, "lower_mark_eV": -3.8, "upper_mark_eV": -2.2}}, "states_at_the_fermi_level_per_eV_per_atom": 0.4, "mean_states_per_eV_per_atom_in_ranges_from_the_fermi_level": {"−1.5 to 0 eV": 0.32, "−0.3 to 0 eV": 0.41, "0 to 0.3 eV": 0.42, "0 to 1.5 eV": 0.49}, "shares_at_the_fermi_level_percent": {"La 5d": 25, "Pd 4d": 7, "La 4f": 2, "the rest": 67}, "states_at_the_fermi_level_per_eV_per_atom_of_its_element": {"La 5d": 0.89, "La 4f": 0.06, "Pd 4d": 0.12}}, "structure": {"cell": {"a": 4.028, "c": 10.909}, "sites": [["Li", "1a", 0, 0, 0], ["Li", "1c", 0.5, 0.5, 0], ["Li", "4i", 0, 0.5, 0.2196], ["La", "1b", 0, 0, 0.5], ["Pd", "2h", 0.5, 0.5, 0.3762]], "relaxed_in": "r²SCAN", "starting_structure": "a calculated one from the Alexandria database"}, "ground_state": {"method": "r²SCAN", "program": "our DFT code", "energy_above_hull_meV_per_atom": 6, "magnetic_order": "none"}, "notes_on_the_results": {"notes": ["Within 1.5 eV of the Fermi level the density of states, per eV and atom and averaged over about 0.1 eV, is highest (0.67) at the upper end of that range. Within 1.5 eV of the Fermi level it is lowest (0.24) at −0.85 eV.", "The rest of the states lies in shells that aren't named, such as most elements' outer s, or in no orbital, as between the atoms. At the Fermi level it is so large that the named shells are a poor description. Most metals' empty p shells aren't projected on, so their neighbours' counts and shares take in part of that weight."]}, "run_times": {"this_property": ["Our DFT code, r²SCAN single point with density of states (9 atoms, 324 k-points, 1,536-point k-mesh for the density of states): 37 s on 16 vCPUs (Intel Xeon)."]}}